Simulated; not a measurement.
{"property": "capture of carriers at a defect's level", "host": "α-Al₂O₃", "formula": "Al2O3", "space_group": "R-3c", "defect": "Os on a site of Al", "symbol": "Os_Al", "level": "(-2/-3)", "series": ["Capture at the levels of Os_Al in α-Al₂O₃", "Capture at the (-2/-3) level of Os_Al in α-Al₂O₃, alone and with a neighbouring defect", "Capture at the (-2/-3) level of defects on a site of Al in α-Al₂O₃", "Capture at the (-2/-3) level of Os on a cation's site, in several hosts"], "method": "Every value is calculated by DFT, and not measured, in our plane-wave PAW DFT code. Each is under its method's name: the screened hybrid HSE06; DD-r²SCAN, which is r²SCAN with a share of 1/ε∞ = 0.322 of unscreened exact exchange; the middle-range hybrid HISS; or plain r²SCAN, whose gap is too narrow. The cell has 190 sites, on r²SCAN's lattice, with one mean-value k-point and smooth cutoffs centred on 510 eV (HSE06 and HISS) and 540 eV (DD-r²SCAN and r²SCAN). Each charge's start came from a search of many sites, shapes and spins in r²SCAN and HSE06. HSE06 relaxed those starts. To find two states that a downhill path joins, one charge's structure is then given the other charge and relaxed. Each method relaxed both states at those spins, and followed each along the line through the minima, with closed shells kept unpolarised. Lower electronic states were searched for at both minima's structures, and not at the other points. The points take a looser SCF tolerance than the default, which moved a test's energy by under 0.2 meV. Where the carrier leaves its orbital on the defect, the difference of the two curves is extended as a straight line. Levels have Kumagai and Oba's correction (Phys. Rev. B 89, 195205), and count from that method's own band edges. The ions beyond the cell are added, as a second vibration that a point charge displaces, to the relaxation energies, Huang–Rhys factors, light, barriers and cross-sections. Cross-sections follow Alkauskas, Yan and Van de Walle (Phys. Rev. B 90, 075202), on each method's anharmonic curves. All take HSE06's electron–phonon coupling with the bands within 26 meV of the edge, uncorrected for the cell's charge, and a point charge's Sommerfeld factor at HSE06's harmonic mean mass. That analysis is by our own code. There is no spin–orbit coupling, dispersion term, vibrational entropy or narrowing of the gap by vibrations.", "lab_check": {"result": "This kind missed most of the marks that were set before it was compared with measurements. Only its levels passed. The figures are HSE06's, mostly for Si, Ge and GaN, and no gate oxide or silicon nitride was checked.", "levels": "Passed in HSE06 and DD-r²SCAN, and missed in the other two. 55 of 57 were found, and missed by 0.13 eV on average (10% of the gap), and by up to 0.67. DD-r²SCAN's missed by 0.13, HISS's by 0.18 and r²SCAN's by 0.28. Differences within a host missed by 0.14 eV, which is 90% of their mean size, though those over 0.2 eV had the right sign in 93% of pairs. The only three in oxides (Ga₂O₃ and ZnO) were all about 0.4 eV too shallow (34 to 71% of their depth). HSE06's gaps of GaN and AlN are 8% too narrow, and the other hybrids' 5 to 16% too wide. Oxides' gaps may be further off.", "relaxation_energies": "Missed. 20 were too large by 0.17 eV on average (53% of the measured mean), as an offset and not a factor, and the other hybrids' were larger still. In GaN about 0.07 eV of that comes from how the measured ones are defined. Changes within a host were good to 28%, and those over 0.1 eV had the right sign in 96% of pairs. Ten phonon energies were 37% too low, largely as they leave out the ions beyond the cell.", "light": "Missed. All 16 energies were too low, by 0.45 eV on average (17%; DD-r²SCAN's missed by 12% and HISS's by 11%) and by up to 1.3 in ZnO, though changes over 0.2 eV within a host all had the right sign. Ten widths in GaN were within 11% on average, but their order was unreliable.", "cross_sections": "Missed badly. 30 of 44 got a value. The 16 that release under three times their relaxation energy were off by a median factor of 10, and by up to 10⁵. The other 14 were off by a median factor of about 6,000, and by up to 10¹⁰ or more, nearly all too low, as were all 7 at attractive centres.", "barriers": "Missed. The cross-sections' own had a value for only 11, which missed by 0.02 eV on average, or as much as their size. Of the 16 classical barriers on the curves, 8 were under 0.1 eV, and the rest were 0.12 to 2.3 eV. So a high barrier or a small cross-section here doesn't show that the real capture is slow."}, "known_error": "A random sample, of 69 levels of 25 defects, was repeated in HSE06 in a cell about twice as large, at one k-point. In gaps over 2 eV the levels moved by 0.3% of the gap on average, the relaxation energies by 1.5% of their mean and the barriers by 5% of theirs. In narrower gaps those were 1.3%, 7% and 27%, the last mostly in a few cases. Cross-sections typically moved under twofold, but at worst by over 10⁵ (in Ge). By the later, fuller set of those repeats, about one in nine distances between the minima, and one in seven Huang–Rhys factors, moved by 10% or more. Searching 26 crossings in all coordinates changed their barriers by about 20% of their mean, and lowered 5 by over 0.1 eV. In a small cell, VASP's HSE06 repeated 172 sums of the two relaxation energies to 0.3% of their mean in the wider gaps, and to 0.5% in the narrower. In one more it ended in another electronic state, and was 55% higher. A barrier that rests on an extended curve is rough. Searching 47 defects again, with three times the random moves, found a state that was over 0.1 eV lower at 5 of their 154 stable charges (3%), all in oxides.", "definitions": "Q is the mass-weighted distance along the straight line from the higher charge's minimum (x = 0) to the lower's (x = 1). A charge's relaxation energy is its energy at the other's structure above its own minimum. Its phonon energy is from the cell's curvature along Q about that minimum, and its Huang–Rhys factor counts the phonons in its relaxation. A barrier on the curves is the least classical energy at which the two states meet, with the carrier at its band's edge. Tunnelling or a crossing off the line can make a real activation energy far lower, and a repulsive centre's field adds to it. Marcus's is (released − λ)²/4λ, for the mean relaxation energy λ, where the two are within twofold. A capture is inverted if it releases more than the final charge's relaxation energy. Light's energies are vertical ones, between the level and that band's edge. They're given where they lie in the gap and both charges keep the carrier on the defect, and don't show that it glows. A width is at half height, for a Gaussian. It takes one vibration along the line for all those in the cell, and so is narrower than they would give wherever soft and stiff ones both take part. A cross-section is for direct capture by many phonons alone, into one final structure, and is the coefficient over √(3kT/m), with the density-of-states mass. It leaves out capture through excited or hydrogen-like states, other vibrations, Auger capture and light, so a real one can be far larger. The carrier is taken to be in its band, though many oxides trap holes by themselves. A host's atom between the sites, with an empty site beside it, has sometimes just swung aside by about 1 Å, with its bonds whole. A small v is a vacancy.", "notes_with_values_in_HSE06_unless_they_name_another_method": ["Some of these results are doubtful; see the notes after them."], "band_gap_eV": {"HSE06": 8.11, "DD-r²SCAN": 10.15, "HISS": 9.45, "r²SCAN": 7.15}, "level_above_valence_band_eV": {"HSE06": 7.04, "DD-r²SCAN": 8.46, "HISS": 8.0, "r²SCAN": 6.21}, "distance_between_the_minima_u½Å": {"HSE06": 6.9, "DD-r²SCAN": 7.04, "HISS": 7.03, "r²SCAN": 6.89}, "longest_move_of_an_atom_Å": {"HSE06": 0.77, "DD-r²SCAN": 0.78, "HISS": 0.79, "r²SCAN": 0.76}, "part_of_each_relaxation_energy_from_ions_beyond_the_cell_eV": 0.39, "states": [{"charge": -2, "net_spin_μB": 1, "structure_in_HSE06": "One Os lies on a 6-fold site of Al, with 6 O at 2.09 to 2.38 Å and 2 Al at 2.55 to 2.58 Å.", "relaxation_energy_eV": {"HSE06": 2.72, "DD-r²SCAN": 3.05, "HISS": 3.0, "r²SCAN": 2.58}, "phonon_energy_meV": {"HSE06": 38, "DD-r²SCAN": 40, "HISS": 40, "r²SCAN": 38}, "Huang_Rhys_factor": {"HSE06": 64.0, "DD-r²SCAN": 71.0, "HISS": 69.0, "r²SCAN": 62.0}}, {"charge": -3, "net_spin_μB": 0, "structure_in_HSE06": "One O lies between the sites, with 4 Al at 1.82 to 2.06 Å and 2 O at 2.25 to 2.27 Å. One Os lies 0.31 Å from a 6-fold site of Al, with 5 O at 2.06 to 2.29 Å and 3 Al at 2.47 to 2.59 Å. A 4-fold site of O is empty, 1.26 Å from the O and 1.68 Å from the Os. Those two atoms are 2.85 Å apart. Of the host's other atoms, these have drawn together: Al–Al from 3.22 to 2.67 Å. Of the host's other atoms, these have drawn apart: O–Al from 1.97 to 2.69 Å and Al–O from 1.97 to 2.81 Å.", "relaxation_is_a_rough_one_from_an_extended_curve_in": "HSE06 and r²SCAN", "relaxation_energy_eV": {"HSE06": 2.81, "DD-r²SCAN": 3.04, "HISS": 3.15, "r²SCAN": 2.87}, "phonon_energy_meV": {"HSE06": 47, "DD-r²SCAN": 49, "HISS": 49, "r²SCAN": 47}, "Huang_Rhys_factor": {"HSE06": 55.0, "DD-r²SCAN": 58.0, "HISS": 60.0, "r²SCAN": 57.0}}], "electron_capture": {"reaction": "Os_Al(-2) + e⁻ → Os_Al(-3)", "centre": "repulsive", "energy_released_eV": {"HSE06": 1.07, "DD-r²SCAN": 1.69, "HISS": 1.45, "r²SCAN": 0.94}, "Marcus's_barrier_eV": {"HSE06": 0.26, "DD-r²SCAN": 0.15, "HISS": 0.22, "r²SCAN": 0.29}, "absorbed_light_that_frees_the_carrier_eV": {"HSE06": 3.79, "DD-r²SCAN": 4.74, "HISS": 4.44, "r²SCAN": 3.53}, "no_cross_section": "No usable electron–phonon coupling was obtained."}, "hole_capture": {"reaction": "Os_Al(-3) + h⁺ → Os_Al(-2)", "centre": "attractive", "energy_released_eV": {"HSE06": 7.04, "DD-r²SCAN": 8.46, "HISS": 8.0, "r²SCAN": 6.21}, "barrier_rests_on_an_extended_curve_in": "HSE06, DD-r²SCAN and HISS", "barrier_on_the_curves_eV": {"HSE06": "over 2.5", "DD-r²SCAN": "over 2.5", "HISS": "over 2.5", "r²SCAN": "not found, as too few points count"}, "Marcus's_barrier_eV": {"HSE06": 1.66, "DD-r²SCAN": 2.4, "HISS": 1.97, "r²SCAN": 1.11}, "emitted_light_eV": {"HSE06": 4.33, "DD-r²SCAN": 5.41, "HISS": 5.0, "r²SCAN": 3.62}, "no_cross_section": "No usable electron–phonon coupling was obtained."}, "agreement_between_methods": {"the_level_lies": {"in the gap's upper half": "HSE06, DD-r²SCAN, HISS and r²SCAN"}, "the_lower_barrier_on_the_curves_is": {"the electron's": "HSE06, DD-r²SCAN and HISS"}, "the_electron's_capture_is": {"not inverted": "HSE06, DD-r²SCAN, HISS and r²SCAN"}, "the_hole's_capture_is": {"inverted": "HSE06, DD-r²SCAN, HISS and r²SCAN"}, "range_of_λ_among_the_hybrids_as_percent_of_its_mean": 10}, "atoms_in_HSE06": {"orbital_that_takes_the_carrier": "By Löwdin's projections at x = 0.43 and one k-point, which can make like atoms differ, it has 51% on Os1 (mostly d), 14% on O6 (mostly p) and 6% on O5 (mostly p), and 2% on the half of the atoms that is furthest from the defect.", "bonds_and_near_distances_that_change_most_Å_from_-2_to_-3": ["Al3–O6 2.945 → 1.865", "O8–Al2 1.905 → 2.695", "Al2–O7 2.052 → 2.807", "O6–Os1 2.384 → 2.847", "Al3–O10 1.988 → 2.353", "Al3–O9 1.998 → 2.348"], "columns": "atom | place at x = 0, in Å from the defect's middle | move to x = 1, in Å | moments at x = 0 and 1, in μB | Bader charges likewise", "nearest_atoms": ["Os1 | 0.00 0.00 0.00 | -0.03 -0.17 -0.15 | 0.70 0.00 | 0.50 -0.22", "O1 | 1.81 -0.07 1.02 | -0.08 -0.01 -0.05 | 0.00 0.00 | -1.64 -1.61", "O2 | -1.07 -1.50 1.00 | -0.02 0.01 0.02 | 0.00 0.00 | -1.64 -1.62", "O3 | 0.76 1.42 -1.39 | 0.00 -0.02 0.04 | 0.00 0.00 | -1.63 -1.62", "O4 | -1.61 0.00 -1.39 | -0.13 0.05 0.10 | 0.00 0.00 | -1.64 -1.59", "O5 | -0.90 1.83 1.00 | 0.09 -0.15 -0.05 | 0.08 0.00 | -1.68 -1.66", "O6 | 0.91 -1.42 -1.69 | 0.54 0.00 -0.55 | 0.13 0.00 | -1.68 -1.75", "Al1 | 2.20 -1.28 -0.45 | 0.00 0.04 -0.12 | 0.02 0.00 | 2.58 2.54", "Al2 | -0.06 -2.78 -2.18 | 0.04 0.47 0.56 | 0.01 0.00 | 2.58 2.46", "O7 | 1.44 -2.82 -3.58 | 0.12 -0.22 -0.23 | 0.01 0.00 | -1.72 -1.71", "Al3 | 2.33 -1.35 -4.27 | -0.13 -0.02 0.33 | 0.00 0.00 | 2.58 2.59", "O8 | -0.79 -4.00 -3.45 | -0.03 -0.04 -0.07 | 0.00 0.00 | -1.73 -1.71", "O9 | 3.08 -0.07 -5.61 | 0.03 0.05 -0.03 | 0.00 0.00 | -1.73 -1.72", "O10 | 3.09 -2.59 -5.62 | 0.07 -0.01 -0.08 | 0.00 0.00 | -1.73 -1.72"]}, "curves_in_HSE06": {"columns": "x | Q in u½Å | the cell's energy in eV above its own minimum, of Os_Al(-2) | of Os_Al(-3). Brackets mark a point that the curve leaves out, as one charge's electrons are changing their state there or before it, and a dash one that wasn't obtained.", "points": ["-0.46 | -3.16 | 2.637 | (5.100)", "-0.35 | -2.43 | 1.430 | (3.928)", "-0.24 | -1.68 | 0.627 | (3.130)", "-0.15 | -1.02 | 0.209 | (2.678)", "0.00 | 0.00 | 0.000 | (2.319)", "0.14 | 0.99 | 0.145 | 2.163", "0.29 | 1.97 | 0.476 | 1.989", "0.43 | 2.96 | 0.856 | 1.668", "0.57 | 3.94 | 1.207 | 1.197", "0.71 | 4.93 | 1.541 | 0.661", "0.86 | 5.91 | 1.927 | 0.201", "1.00 | 6.90 | (2.323) | 0.000", "1.13 | 7.76 | (2.912) | 0.222", "1.20 | 8.28 | (3.544) | 0.635", "1.28 | 8.86 | (4.598) | 1.448", "1.36 | 9.39 | (6.036) | 2.662"]}, "host_crystal": {"primitive_cell_Å": ["-4.7596 0.0000 0.0000", "2.3798 -4.1219 0.0000", "-2.3798 1.3740 4.3321"], "supercell_matrix": [[-2, -3, -1], [0, 2, -1], [3, 0, -1]], "nearest_image_Å": 12.7, "means_over_directions_in_r²SCAN": {"optical_permittivity": 3.1, "static_permittivity": 10.1, "mean_longitudinal_optical_phonon_meV": 108}, "masses_of_one_band_and_valley_in_HSE06": {"electron": {"density_of_states": 0.38, "harmonic_mean": 0.38}, "hole": {"density_of_states": 2.1, "harmonic_mean": 0.9}}}, "notes_on_the_results": {"notes_with_values_in_HSE06_unless_they_name_another_method": ["Os_Al(-2) is never the lowest charge (a negative U), by at least 0.70 eV: -1 and -3 are equal at 7.75 eV from the valence band's edge.", "At the other charge's structure Os_Al(-3) has a lower electronic state than the one whose values are given: by 0.45 eV in DD-r²SCAN (net spin 0 μB) and 0.41 eV in HISS (net spin 0 μB).", "In HSE06, DD-r²SCAN, HISS and r²SCAN the carrier changes its orbital on the defect between the minima. The curves keep to one orbital, so barriers beyond that change are less sure.", "In HSE06, DD-r²SCAN, HISS and r²SCAN an atom moves by over 0.6 Å, so one straight vibration describes the change only roughly."]}, "run_times": ["HSE06 relaxation and search for lower electronic states in our DFT code, 3 runs (190 atoms): 17 to 33 s each on one H200.", "HSE06 in our DFT code: both charges' relaxations, the points of both curves, and the searches for lower electronic states (190 atoms): 197 s on one H100.", "HSE06 relaxation of the perfect supercell, and band edges in the primitive cell, in our DFT code (190 atoms): 22 s on one H200.", "HSE06 electron–phonon couplings with the band edges in our DFT code (190 atoms): 47 s on one H100.", "DD-r²SCAN in our DFT code: both charges' relaxations, the points of both curves, and the searches for lower electronic states (190 atoms): 292 s on one H100.", "DD-r²SCAN relaxation of the perfect supercell, and band edges in the primitive cell, in our DFT code (190 atoms): 14 s on one H200.", "HISS in our DFT code: both charges' relaxations, the points of both curves, and the searches for lower electronic states (190 atoms): 277 s on one H100.", "HISS relaxation of the perfect supercell, and band edges in the primitive cell, in our DFT code (190 atoms): 28 s on one H200.", "r²SCAN in our DFT code: both charges' relaxations, the points of both curves, and the searches for lower electronic states (190 atoms): 515 s on 32 vCPUs (AMD EPYC).", "r²SCAN relaxation of the perfect supercell, and band edges in the primitive cell, in our DFT code (190 atoms): 12 s on 32 vCPUs (AMD EPYC)."]}